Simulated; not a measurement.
{"formula": "ZnGa2O4", "space_group": "Fd-3m", "property": "barrier to an ion's migration", "of": {"ion": "O", "charge": -2, "mechanism": "vacancy", "path": "the easiest"}, "method": {"name": "HSE06 in a supercell, on paths from nudged elastic bands in the learned potential PET-MAD", "program": "The DFT code, with UPET 0.3.1 and ASE 3.30 for the paths", "known_error": "In our tests on 21 barriers of charged defects in insulators, nearly all of them vacancies, HSE06 missed the measured one by 0.16 eV on average and was too low in 17, where r²SCAN missed by 0.13 eV."}, "notes": ["The barrier is the least energy, above the lowest form of one isolated vacancy, at which the hops that were found join into an endless path. The energy to make the vacancy, its binding to other defects, and zero-point motion are left out.", "The supercell has 56 atoms and repeats every 8.3 Å, with the crystal's lattice held. The vacancy is made by removing O²⁻, against a uniform background charge, so no polaron goes with it. The lattice is r²SCAN's, and HSE06's own could give another barrier. The potential has no notion of charge, so its own energies may be those of another charge.", "The potential's own values come from structures that the learned potential PET-MAD relaxed and DFT didn't. The potential was trained on r²SCAN, and has no notion of charge.", "HSE06 samples the supercell's whole zone with one special k-point.", "Fixed settings of the search for hops, unless a run says otherwise: BFGS relaxes the defect's forms to 0.015 eV/Å or for 150 steps, whichever comes first. A band starts with 5 to 9 images between its ends, and has springs of 1 eV/Å² and the improved tangent. FIRE moves it to 0.3 eV/Å or for 25 steps, and then, with its top image climbing and looser limits for the others, to 0.04 eV/Å or for 80 steps. A band that passes a resting place is split there. A top image that hasn't settled is then moved on its own, by BFGS. A hop is given up if its ends relax to other places, if over 0.12 eV/Å is left on its top image, or if an atom jumps over 2.2 Å between images. In a larger cell BFGS relaxes each form and saddle to 0.01 eV/Å or for 110 steps, with a saddle kept from moving along its band. Any band still running 120 minutes into the search is stopped, and so is any relaxation at 180 minutes.", "Fixed settings of DFT's correction of a hop: it takes up to 10 quasi-Newton steps, which start from the potential's force constants and move no atom over 0.2 Å. They end once the next is predicted to change the energy by under 0.02 eV, or 0.06 after the last that is allowed, and that change is added. A saddle whose first forces reach 0.15 eV/Å (rms) is also tested by a step off it, if any step is left. HSE06 takes its own such steps after the semilocal functional's, from that one's geometry and force constants wherever it has settled the cell.", "The remaining notes are on the crystal's structure and ground state.", "The gap in r²SCAN is typically 20 to 30% too narrow, by our tests."], "caution": "Some of these results are doubtful; see the notes after them.", "values": {"barrier_eV": 1.26, "path_crosses_the_crystal": "in all three directions", "hops_calculated_in_DFT": [{"between": "two O sites", "length_Å": 2.95, "saddle_above_the_lowest_form_eV": 1.26}], "neighbours_of_the_moving_ion": {"at_the_limiting_saddle": "1 Ga at 1.84 Å and 2 Zn at 2.05 Å", "nearest_other_atom_there": "O at 2.62 Å", "nearest_Ga_there_had_they_not_moved": "1.73 Å", "nearest_Ga_when_it_is_on_its_lattice_site": "3 at 1.99 Å"}, "by_the_learned_potential_alone": {"barrier_without_size_correction_eV": 1.43, "energies_along_the_limiting_hop_without_size_correction_eV": [0.01, 0.28, 1.08, 1.43, 1.14, 0.47, 0.02], "limiting_hop_bows_by_Å": 0.4}}, "structure": {"origin_choice": 2, "cell": {"a": 8.328}, "sites": [["Zn", "8a", 0.125, 0.125, 0.125], ["Ga", "16d", 0.5, 0.5, 0.5], ["O", "32e", 0.2616, 0.2616, 0.2616]], "relaxed_in": "r²SCAN", "starting_structure": "a calculated one from the Materials Project"}, "ground_state": {"method": "r²SCAN", "program": "dft", "energy_above_hull_meV_per_atom": 0, "magnetic_order": "none"}, "notes_on_the_results": {"notes": ["The barrier isn't corrected for the strain between the defect and its periodic copies, which is often worth 0.1 eV. The potential's correction, from a cell of 224 atoms (14.4 Å), wasn't applied, since its energies, on structures that it relaxed and DFT didn't, shift there against each other by up to 0.18 eV, which for an anion's vacancy may come from a change of its charge in the potential, and not from strain. By a sum over point charges, the charge's interaction with its copies makes the barrier too high by about 0.7 eV divided by the static permittivity, which wasn't calculated.", "For comparison, r²SCAN by the DFT code puts the limiting saddle 1.24 eV above the same form of the vacancy, in the same supercell, where HSE06 has 1.26.", "On the vacancy and the saddle as r²SCAN had relaxed them, HSE06 found forces of 0.11 and 0.10 eV/Å (rms), so small that the gain from relaxing was only estimated.", "The saddle that limits the potential's easiest path in the larger cell lies there at 1.26 eV, against 1.43 eV in the supercell, so the cell's size may matter more than usual.", "In the supercell the potential has 1.43 eV for the saddle that limits its own easiest path, and on the same structures, with no atom moved, a second potential, PET-OMat, has 3.23 eV.", "The search follows a limited number of forms and hops, and can miss a lower path. Of 4 candidate hops, 3 were followed to a saddle.", "The remaining notes are on the crystal's structure and ground state.", "Learned potentials relaxed some other structures of this formula and put them higher, and DFT didn't calculate them, so one may still be lower."]}, "run_times": {"this_property": ["HSE06 single point, 3 runs: from 7 s (14 atoms, 3×3×3 k-mesh) to 26 s (55 atoms, 1 k-point, charged cell) on 16 vCPUs (AMD EPYC), summing to 53 s.", "r²SCAN single point, 11 runs: from 5 s (14 atoms, 3×3×3 k-mesh) to 6 s (55 atoms, 1 k-point, charged cell) on 4 vCPUs (AMD EPYC), summing to 65 s.", "The learned potential PET-MAD, relaxations and nudged elastic bands for a vacancy's hops (55 atoms, at least 3 paths, minima and saddles relaxed again with 223 atoms): 2.5 min on 16 vCPUs (Intel Xeon).", "The learned potential PET-MAD, finite-difference Hessian to precondition DFT's steps, 2 runs (55 atoms): 31 to 35 s each on 4 vCPUs (Intel Xeon).", "Together these used 63 vCPU-minutes."]}}